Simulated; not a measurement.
{"formula": "BaSr2CuF8", "space_group": "P-1", "property": "lattice thermal conductivity", "of": {"temperature_K": 300}, "method": {"name": "the phonons' Boltzmann equation with three-phonon, four-phonon and isotope scattering but none by spins, and wave-like tunnelling between branches, on forces from r²SCAN", "program": "The DFT code, phono3py 4.13 and FourPhonon 1.3, with our own scripts for the force constants", "known_error": "In our test of r²SCAN near 300 K on 7 crystals with such strongly damped phonons, it was typically a factor of 1.4 from the measured value, and mostly too low. None of those was a metal or a magnet, or held hydrogen."}, "notes": ["Ba and Sr are ordered here on sites with like surroundings, over which a real sample may mix them at random. The conductivity is the ordered model's. Scattering by disorder is left out, so the disordered alloy's may be several times lower, above all where it mixes unlike masses.", "The conductivity is a mean over directions, for the perfect lattice as it is at 0 K, whether or not that survives to this temperature.", "The force constants were fitted to the forces in 142 randomly displaced supercells, with Born charges found by perturbation theory with PBEsol+U, on the crystal as relaxed in that, with a U of 7 eV on Cu.", "The forces are those of the ferromagnetic state that was calculated, at 0 K. Heat that the spins carry is left out, and so is their scattering of phonons. That scattering would lower the lattice's part, above all where the spins are disordered. In our test at 300 K, MnF₂, MnO and MnTe, and NiO and Fe₂O₃ with a U, came out at 0.7 to 1.4 times their measured conductivities, but Cr₂O₃ at 3.4 times.", "The strongest bonds set the cubic forces' share, which says little of a loosely held atom.", "The carriers' medians are weighted by the heat that each mode carries, and that of the free path needn't be the product of the other two. These medians follow whichever modes still carry the heat, so more scattering can raise them.", "Branches are counted from the lowest at each wavevector.", "The phonons' mesh has 693 wavevectors, and a listed mode's share of the heat is that of all its equivalent wavevectors together. The modes nearest Γ also stand for the longer waves that the mesh misses, so their shares, and those of the lowest frequencies, depend on the mesh.", "Tunnelling between branches is in the conductivity, and is left out of the shares of the heat and of the medians.", "An element's sites are numbered in the order in which the structure lists them.", "The heat capacity and the diffusivity too are the vibrations' alone.", "Wavevectors q are in the reciprocal axes of the conventional cell.", "The remaining notes are on the crystal's structure and ground state.", "r²SCAN can choose the wrong magnetic order, or give one to a crystal that really has none."], "caution": "Some of these results are doubtful; see the notes after them.", "values": {"conductivity_W_per_m_K": 1.4, "conductivity_by_axis_W_per_m_K": {"a": 1.4, "b": 1.5, "c": 1.2}, "principal_conductivities_W_per_m_K": [1.1, 1.4, 1.6], "isotopically_pure_conductivity_W_per_m_K": 1.4, "conductivity_in_100_nm_grains_W_per_m_K": 1.2, "conductivity_by_axis_within_one_100_nm_grain_W_per_m_K": {"a": 1.3, "b": 1.2, "c": 1.1}, "frequency_below_which_heat_is_carried_in_100_nm_grains_cm-1": {"50%": 50, "90%": 196}, "percent_of_heat_by_the_lowest_three_branches_in_100_nm_grains": 65, "lattice_thermal_diffusivity_mm2_per_s": 0.61, "isochoric_heat_capacity_MJ_per_m3_K": 2.28, "heat_carriers": {"median_free_path_nm": 9.9, "median_speed_km_per_s": 2.1, "median_lifetime_ps": 4.4, "percent_of_heat_capacity_that_carries_half_the_heat": 0.92}, "frequency_below_which_heat_is_carried_cm-1": {"50%": 43, "90%": 167}, "percent_of_heat_by_frequency_cm-1": {"0 to 50": 57, "50 to 100": 24, "100 to 150": 8, "150 to 200": 3, "200 to 250": 2, "250 to 300": 2, "over 300": 5}, "percent_of_heat_by_branch": {"1": 22, "2": 28, "3": 21, "4": 4, "5": 3, "6": 2, "7 to 36": 21}, "modes_that_carry_the_most_heat": [{"branch": 3, "at": "q = (0, 0, 1/7)", "equivalent_wavevectors": 2, "frequency_cm-1": 24, "speed_km_per_s": 3.9, "lifetime_ps": 20, "percent_of_heat": 2.7}, {"branch": 3, "at": "q = (0, 1/9, 0)", "equivalent_wavevectors": 2, "frequency_cm-1": 28, "speed_km_per_s": 4.3, "lifetime_ps": 12, "percent_of_heat": 2.4}, {"branch": 2, "at": "q = (0, 1/9, 1/7)", "equivalent_wavevectors": 2, "frequency_cm-1": 19, "speed_km_per_s": 2.5, "lifetime_ps": 34, "percent_of_heat": 2.0}, {"branch": 2, "at": "q = (1/11, 1/9, 0)", "equivalent_wavevectors": 2, "frequency_cm-1": 22, "speed_km_per_s": 2.5, "lifetime_ps": 27, "percent_of_heat": 1.7}, {"branch": 1, "at": "q = (0, 0, 1/7)", "equivalent_wavevectors": 2, "frequency_cm-1": 12, "speed_km_per_s": 2.3, "lifetime_ps": 30, "percent_of_heat": 1.5}, {"branch": 3, "at": "q = (1/11, 0, 0)", "equivalent_wavevectors": 2, "frequency_cm-1": 30, "speed_km_per_s": 4.0, "lifetime_ps": 7.5, "percent_of_heat": 1.4}, {"branch": 1, "at": "q = (1/11, 0, 0)", "equivalent_wavevectors": 2, "frequency_cm-1": 16, "speed_km_per_s": 2.3, "lifetime_ps": 23, "percent_of_heat": 1.4}, {"branch": 2, "at": "q = (0, 0, 1/7)", "equivalent_wavevectors": 2, "frequency_cm-1": 14, "speed_km_per_s": 2.4, "lifetime_ps": 25, "percent_of_heat": 1.4}], "heat_capacity_weighted_anharmonic_linewidth_percent_of_frequency": 5.8, "cubic_forces_at_classical_thermal_displacements_percent_of_harmonic": 22, "four_phonon_percent_of_heat_carrying_phonons_scattering": 13, "tunnelling_percent_of_conductivity": 24}, "structure": {"cell": {"a": 4.219, "b": 5.779, "c": 8.136, "alpha": 83.44, "beta": 87.73, "gamma": 84.07}, "sites": [["Ba", "1a", 0, 0, 0], ["Sr", "2i", 0.4874, 0.4723, 0.2633], ["Cu", "1b", 0, 0, 0.5], ["F", "2i", 0.0391, 0.3299, 0.7565], ["F", "2i", 0.054, 0.1757, 0.2927], ["F", "2i", 0.3709, 0.7796, 0.473], ["F", "2i", 0.4818, 0.2669, 0.0145]], "relaxed_in": "r²SCAN", "starting_structure": "a calculated one from the Alexandria database"}, "ground_state": {"method": "r²SCAN", "program": "dft", "energy_above_hull_meV_per_atom": 76, "magnetic_order": "ferromagnetic", "kind_of_order_is_decided_in_this_method": false}, "notes_on_the_results": {"notes": ["The direction of the lowest principal value lies 28° from c.", "The conductivity would be 11% higher without four-phonon scattering, and unchanged in the relaxation-time approximation.", "Our own correction for the longest sound waves, which phono3py's mesh samples poorly, gives 10% of the conductivity.", "The grains' walls are taken to scatter every phonon. The conductivity in grains includes 0.34 W/(m K) of tunnelling, which was calculated again with the walls' scattering added to the modes' widths. The values by axis within one grain include tunnelling.", "Tunnelling isn't calculated again for the mean values without four-phonon scattering and with one isotope of each element, but is held at 0.34 W/(m K).", "By the fitted force constants, the lowest optical mode at Γ is 80 cm⁻¹, moving the atoms mostly along a, with 84% of its kinetic energy on Sr and 16% on F (14% on F1); and the lowest mode of the waves that double the cell, at q = (0, 0, 1/2), is 35 cm⁻¹, with 43% of its kinetic energy on Ba, 34% on Sr and 23% on F. Under 40 cm⁻¹ the fit can be off by tens of cm⁻¹, and can hide a weak instability. A mode can be low because its atoms are heavy, so these shares needn't show which atom is held most loosely.", "At 300 K its phonons are strongly damped. Heat then also shifts their frequencies, which is left out, and can change the value by a third or more.", "A separate calculation of its harmonic spectrum, by frozen waves, found no imaginary mode at its own wavevectors.", "The remaining notes are on the crystal's structure and ground state.", "The magnetic order is undecided, since the lowest states are too close to rank with confidence.", "Without a U, the gap in r²SCAN of a compound with moments on an open d shell can be several times too narrow."]}, "run_times": {"this_property": ["Drawing of randomly displaced supercells: 2 s on 4 vCPUs (AMD EPYC).", "r²SCAN single point, 130 runs (spin-polarised): from 7 s (36 atoms, 2×2×2 k-mesh) to 43 s (60 atoms, 2×2×2 k-mesh) on 16 vCPUs, summing to 35 min.", "r²SCAN single point, 16 runs (36 atoms, 6 k-points, spin-polarised): 37 to 69 s each on 4 vCPUs (Intel Xeon), summing to 13 min.", "PBEsol+U single point, 4 runs (12 atoms, spin-polarised): from 14 s (30 k-points, light settings) to 40 s (48 k-points) on 4 vCPUs (Intel Xeon), summing to 90 s.", "PBEsol+U single point (12 atoms, 210 k-points, spin-polarised): 11 s on 16 vCPUs (AMD EPYC).", "PBEsol+U search for the lowest filling of the orbitals, 2 runs (12 atoms, 18 k-points, spin-polarised, light settings): 12 to 16 s each on 4 vCPUs (Intel Xeon).", "PBEsol+U relaxation (12 atoms, 48 k-points, spin-polarised, 5 steps): 8 s on 16 vCPUs (AMD EPYC).", "PBEsol+U single point with band energies, 3 runs (12 atoms, 210 k-points, spin-polarised): from 18 s (bands at 15 k-points) to 34 s (bands at 82 k-points) on 16 vCPUs, summing to 75 s.", "PBEsol+U DFPT permittivity and Born charges with their ground state (12 atoms, 48 k-points, further k-points of its own for the field's response, spin-polarised): 19 s on 16 vCPUs (AMD EPYC).", "phono3py and FourPhonon, phonon Boltzmann transport with three-phonon scattering and randomly sampled four-phonon processes, after a fit of force constants to given forces (12 atoms, 693 three-phonon q-points): 9.4 min on 16 vCPUs (AMD EPYC).", "Together these used 13 vCPU-hours."]}}